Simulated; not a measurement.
{"formula": "Pd5Au2In", "space_group": "I4/mmm", "property": "plasma frequency and Fermi velocity", "method": {"name": "r²SCAN", "program": "The DFT code and BoltzTraP2 26.3.1", "known_error": "In our tests on 28 metals, its plasma frequencies missed the measured ones by 13% in the median and were mostly too high, most of all in the magnets Fe and FeSn, at 1.7 and 2.6 times the measured."}, "notes": ["BoltzTraP2 interpolated the bands from 2397 irreducible k-points. The sums over the Fermi surface are at 300 K, without spin–orbit coupling. The plasma frequency is Drude's, unscreened. All electrons are taken to have one mean free path λ, which isn't calculated. Correlations that make electrons heavier are left out."], "values": {"plasma_frequency_eV": 4.11, "rms_fermi_velocity_1e5_m_per_s": 4.65, "resistivity_times_mean_free_path_1e-16_ohm_m2": 16.9, "lowest_plasma_frequency_eV": 3.35, "highest_plasma_frequency_eV": 4.45, "resistivity_times_mean_free_path_along_best_axis_1e-16_ohm_m2": 14.5, "resistivity_times_mean_free_path_along_worst_axis_1e-16_ohm_m2": 25.3}, "structure": {"cell": {"a": 4.023, "c": 15.865}, "sites": [["Pd", "2a", 0, 0, 0], ["Pd", "8g", 0, 0.5, 0.123], ["Au", "4e", 0, 0, 0.2502], ["In", "2b", 0, 0, 0.5]], "relaxed_in": "r²SCAN", "starting_structure": "a calculated one from the Alexandria database"}, "ground_state": {"method": "r²SCAN", "program": "dft", "energy_above_hull_meV_per_atom": 2, "magnetic_order": "none"}, "notes_on_the_results": {"notes": ["The plasma frequency is 4.45 eV in the ab plane and 3.35 along c, with a root mean square of 4.11. On their own k-mesh, these sums have 0.48 states per eV and atom at the Fermi level.", "The resistivity times λ is 14.5 × 10⁻¹⁶ Ω m² in the ab plane and 25.3 along c, with a harmonic mean of 16.9."]}, "run_times": {"this_property": ["r²SCAN single point with band energies, 2 runs (8 atoms, 400 k-points): 15 s (bands at 60 k-points) and 21 s (bands at 161 k-points) on 4 vCPUs (AMD EPYC).", "r²SCAN single point with band energies, 9 runs (8 atoms, 400 k-points): from 13 s (bands at 799 k-points) to 20 s (bands at 918 k-points) on 16 vCPUs (AMD EPYC), summing to 2.3 min.", "BoltzTraP2, band interpolation and Boltzmann transport, 5 runs (8 atoms): from 6 s (6 bands, 60 irreducible k-points) to 58 s (7 bands, 2,397 irreducible k-points) on 4 vCPUs (Intel Xeon), summing to 1.7 min.", "Together these used 46 vCPU-minutes."]}}